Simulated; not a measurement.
{"formula": "TaVMn2", "space_group": "Pmma", "property": "electric field gradients and quadrupole couplings", "method": {"name": "r²SCAN", "program": "dft", "known_error": "In our tests on 74 crystals, none a known magnet or with a U, 83 quadrupole couplings lay typically 10% from the measured ones, but small ones can be far off, and in four salts with nearly degenerate d orbitals Fe's Mössbauer splittings were mostly 1.6 to 3 times too large."}, "notes": ["The gradients are for atoms at rest. Vzz is the tensor's principal value of largest size. A coupling is the size of eQVzz/h, for the isotope's tabulated quadrupole moment Q (Stone, IAEA, INDC(NDS)-0833, 2021). A site's number counts its element's sites in the structure's order.", "Spin–orbit coupling is left out, which can move the gradients at and beside Ta. In our tests it moved some heavy elements' by next to nothing, and Bi's in Bi₂Se₃ by over half.", "The gradients are those of the magnetic state, whose order, uneven filling of the orbitals or slight distortion can give a site a gradient or an asymmetry that the structure's symmetry forbids. Where it makes a site's atoms differ, the largest is given. An NQR line leaves out the hyperfine field of that order, which would split it.", "The remaining notes are on the crystal's structure and ground state.", "r²SCAN can give a metal moments that are too large, or that the real one lacks, and can choose the wrong order."], "caution": "Some of these results are doubtful; see the notes after them.", "structure": {"cell": {"a": 4.207, "b": 3.013, "c": 8.523}, "sites": [["Ta", "2e", 0.25, 0, 0.1268], ["V", "2e", 0.25, 0, 0.6234], ["Mn", "2f", 0.25, 0.5, 0.3841], ["Mn", "2f", 0.25, 0.5, 0.8699]], "relaxed_in": "r²SCAN", "starting_structure": "a calculated one from the Alexandria database"}, "values": {"sites": {"Ta": {"Vzz_1e21_V_per_m2": -2.86, "asymmetry": 0.35, "isotope": "181Ta", "quadrupole_coupling_size_MHz": 219, "highest_NQR_line_MHz": 46.4}, "V": {"Vzz_1e21_V_per_m2": -0.5, "asymmetry": 0.93, "Vzz_axis": "along a", "isotope": "51V", "quadrupole_coupling_size_MHz": 0.633, "highest_NQR_line_MHz": 0.123}, "Mn1": {"Vzz_1e21_V_per_m2": -0.79, "asymmetry": 0.43, "isotope": "55Mn", "quadrupole_coupling_size_MHz": 6.29, "highest_NQR_line_MHz": 1.83}, "Mn2": {"Vzz_1e21_V_per_m2": 0.89, "asymmetry": 0.25, "isotope": "55Mn", "quadrupole_coupling_size_MHz": 7.11, "highest_NQR_line_MHz": 2.11}}}, "ground_state": {"method": "r²SCAN", "program": "dft", "energy_above_hull_meV_per_atom": 84, "magnetic_order": "ferrimagnetic", "kind_of_order_is_decided_in_this_method": false}, "notes_on_the_results": {"notes": ["By Löwdin's projections, V's d orbitals hold 3.90 electrons, and dxy + dx²−y² − (dxz + dyz)/2 − dz² is −0.04, with z along the axis of Vzz. These counts move charge from anions to cations, so they compare only between sites with like neighbours, and to about 0.03 electron. A positive imbalance makes Vzz more positive, but uneven p orbitals, which aren't counted, often outweigh it.", "At Ta, Mn1 and Mn2, a coarser mesh of k-points may change the gradient by up to a quarter, or by 0.04 × 10²¹ V/m² where it is small.", "Where the asymmetry is near 1, Vzz's sign and axis say little.", "The remaining notes are on the crystal's structure and ground state.", "The magnetic order is undecided, since the lowest states are too close to rank with confidence."]}, "run_times": {"this_property": ["r²SCAN single point with electric field gradients, 2 runs (8 atoms, spin-polarised): 94 s (1,650 k-points) and 2.9 min (3,528 k-points) on 16 vCPUs (Intel Xeon).", "r²SCAN single point (8 atoms, 800 k-points, spin-polarised): 36 s on 16 vCPUs (AMD EPYC).", "Together these used 81 vCPU-minutes."]}}